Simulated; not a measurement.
{"formula": "IrPdSb4", "space_group": "P2_1/c", "property": "band gap", "method": {"name": "HSE06, without phonons or spin–orbit coupling, but for the values that name the coupling", "program": "dft", "known_error": "In our tests HSE06 closed several narrow gaps, of up to 0.3 eV, and an optical one of 0.75 eV. A zero can also be false where the real crystal has a lower symmetry."}, "structure": {"cell": {"a": 6.465, "b": 6.51, "c": 6.498, "beta": 91.98}, "sites": [["Ir", "2a", 0, 0, 0], ["Pd", "2d", 0.5, 0, 0.5], ["Sb", "4e", 0.1165, 0.1284, 0.6338], ["Sb", "4e", 0.3708, 0.6282, 0.6164]], "relaxed_in": "r²SCAN", "starting_structure": "a calculated one from the Alexandria database"}, "values": {"band_gap_eV": 0.0, "band_gap_with_spin_orbit_eV": 0.0}, "ground_state": {"method": "r²SCAN", "program": "dft", "energy_above_hull_meV_per_atom": 69, "band_gap_eV": 0.0, "band_gap_with_spin_orbit_eV": 0.0, "magnetic_order": "none"}, "notes_on_the_results": {"notes": ["When HSE06 is made self-consistent with spin–orbit coupling, there is still no gap."]}, "run_times": {"this_property": ["HSE06 single point with band energies (12 atoms, 54 k-points, bands at 16 k-points): 57 s on 16 vCPUs (Intel Xeon).", "r²SCAN+SOC single point with band energies (12 atoms, 96 k-points, with a search for the band edges over many further k-points): 1.7 min on 16 vCPUs (Intel Xeon).", "HSE06+SOC single point with band energies (12 atoms, 54 k-points, bands at 4 k-points): 2.6 min on 32 vCPUs (AMD EPYC).", "Together these used 2.1 vCPU-hours."]}}